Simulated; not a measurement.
{"formula": "As2Te3", "space_group": "C2/m", "property": "point defect", "of": {"defect": "Ge on As's site", "site": ["As", "4i", 0.295, 0, 0.8586]}, "method": {"name": "r²SCAN+rVV10 supercell at one k-point, searched from several starting structures in PBEsol, corrected for its size, and set against HSE06's band edges, with the energies of the states that are stable or nearly so from a larger supercell of 100 atoms", "program": "VASP 6.6.1, with our DFT code for the band edges and the permittivity, and pydefect 0.10.1 for the correction", "known_error": "Twenty donors' levels were 0.15 eV from measured ones on average, but the seven deeper than 0.1 eV were 0.4 off and the worst 1.4; formation energies were 0.5 eV off for Schottky and Frenkel pairs, nearly all in halides, and a like calculation of neutral oxygen vacancies was 0.8 eV off; those tests had no larger supercell."}, "notes": ["Only the nearest neighbours are listed, so longer bonds may be left out. An element's sites are numbered in the order in which the structure lists them.", "The remaining notes are on the crystal's structure and ground state.", "Without spin–orbit coupling, a narrow gap in r²SCAN+rVV10 of a compound of Sb, Te, Hg or Tl can be too wide as well as too narrow.", "With spin–orbit coupling a gap in r²SCAN+rVV10 is usually too narrow, so it needn't be nearer the real one than the gap without."], "caution": "Some of these results are doubtful; see the notes after them.", "values": {"host_band_gap_eV": 0.76, "stable_charges": [0, -1], "further_charges_may_be_stable": true, "transition_levels": [{"charges": "0/-1", "above_valence_band_eV": 0.09, "below_conduction_band_eV": 0.67}], "formation_energy_with_fermi_level_at_valence_band_top_eV": {"0": 0.48, "-1": 0.57}, "formation_energy_with_fermi_level_in_mid_gap_eV": 0.19, "growth_for_these_energies": {"favours_the_defect": "most", "chemical_potentials_from_elements_at_0_K_eV": {"Ge": -0.14, "As": -0.02}, "in_equilibrium_with": ["elemental Te", "solid GeAs₂ from the Materials Project"]}, "unpaired_electrons": {"0": 1, "-1": 0}}, "structure": {"cell": {"a": 14.624, "b": 4.022, "c": 9.994, "beta": 94.77}, "sites": [["As", "4i", 0.1179, 0, 0.4386], ["As", "4i", 0.295, 0, 0.8586], ["Te", "4i", 0.1284, 0, 0.9681], ["Te", "4i", 0.2787, 0, 0.336], ["Te", "4i", 0.465, 0, 0.712]], "relaxed_in": "r²SCAN+rVV10", "starting_structure": "a measured one from the Crystallography Open Database"}, "ground_state": {"method": "r²SCAN+rVV10", "program": "our DFT code", "energy_above_hull_meV_per_atom": 0, "magnetic_order": "none"}, "notes_on_the_results": {"notes": ["Charges from +1 to −1 were calculated, in a supercell of 50 atoms whose images lie 10.0 Å apart. There, at one mean-value k-point, away from Γ, VASP relaxed 26 defect structures with PBEsol, and then, with r²SCAN+rVV10, the best at each charge that the defect held. A relaxation stops, often at its first step in the second functional, once it is predicted to gain under 4 meV more in the first or 8 meV in the second, and that gain is counted. One that runs out of steps may have up to 50 meV left. The size correction (after Kumagai and Oba) uses a static permittivity of 21 to 137 by axis. Each of two sites of As had its own search through the charges. The numbers here are for the site As2, on which the defect costs least in r²SCAN+rVV10, to within 0.05 eV, at a charge of 0.", "Aligned by the mean electrostatic potential, HSE06's valence-band top lies 0.13 eV below r²SCAN+rVV10's, and its conduction-band bottom 0.11 eV above r²SCAN+rVV10's, whose gap is 0.52 eV with the supercell's settings. These values leave out spin–orbit coupling, which narrows the ground state's gap by 0.14 eV. Unless it is said below, a deep level stays put while those edges move, so its depth changes by that edge's shift.", "With r²SCAN+rVV10, VASP also relaxed the states that are stable or nearly so in a larger supercell, of 100 atoms whose images lie 14.6 Å apart, and corrected them likewise. That changed their energies by +0.06 eV at 0 and +0.06 eV at −1. The results include those changes, while the structures and any other state's energy are the first cell's. Counting from the valence-band top, the first cell alone gave (0/−1) at 0.10 eV.", "At a charge of 0 the hole has a wide orbital made of the band's own states, so that hole's energy is counted from the valence-band top, and moves with it from r²SCAN to HSE06.", "At a charge of −1, it has 6 Te at 2.80 to 2.98 Å, where As had 6 Te at 2.75 to 2.99 Å. At a charge of 0, with one unpaired electron and 51% of the atoms' spin on one Ge and five Te, it has 6 Te at 2.77 to 3.00 Å, where As had 6 Te at 2.75 to 2.99 Å.", "The levels on the other site are only for information, and are from r²SCAN+rVV10's energies in the first supercell, counted from HSE06's valence-band top. On As1 it costs 0.06 eV less in mid-gap, and has (0/−1) shallow, under 0.01 eV from the valence-band top by a hydrogen-like model.", "These further numbers aren't settled. A state at a charge of +1 isn't counted, since a carrier is too loosely held for this method to be trusted on its energy. If it is counted, then by r²SCAN+rVV10's own states, at +1, 0 and −1, (+1/−1) lies 0.10 eV above the valence-band top. A carrier in a wide orbital is counted from its band edge there, and moves with it from r²SCAN to HSE06. The energy of so spread a hole depends on the cell. At its one k-point, the perfect crystal's highest filled level lies 0.13 eV below the valence-band top.", "With the Fermi level less than 0.19 eV below the conduction-band bottom its energy is below zero, so it would form until it had pushed the Fermi level back."]}, "run_times": {"this_property": ["Our DFT code, r²SCAN single point, 2 runs (10 atoms): 6 s (40 k-points) and 16 s (120 k-points) on 4 vCPUs.", "Our DFT code, r²SCAN single point with band energies, 2 runs (10 atoms, 96 k-points): 3 s (bands at 26 k-points) and 3 s (bands at 141 k-points) on one H100 GPU.", "Our DFT code, r²SCAN single point with band energies, 2 runs (10 atoms, 96 k-points): 7 s (bands at 86 k-points) and 7 s (bands at 70 k-points) on 16 vCPUs (AMD EPYC).", "Our DFT code, r²SCAN single point with band energies (10 atoms, 81 k-points, bands at 4 k-points): 10 s on 4 vCPUs (Intel Xeon 6975P-C).", "Our DFT code, HSE06 single point with band energies (10 atoms, 60 k-points, bands at 12 k-points): 4.5 min on 16 vCPUs (AMD EPYC).", "Our DFT code, r²SCAN DFPT Γ-point phonons, permittivity and Born charges with their ground state (10 atoms, 120 k-points, 1,120-point k-mesh for the density and further k-points of its own for the field's response): 12 s on one H100 GPU.", "pydefect, finite-size charge corrections, 26 runs: 2 to 5 s each on 4 vCPUs, summing to 76 s.", "Its runs, timed or not, include those on the perfect crystal, and any on an element, but not those behind its hull of competing phases."]}}